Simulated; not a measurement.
{"stack_from_the_bottom_up": "TaSi2(0001) | about 7.5 F atoms per nm² | TaSi2(0001)", "subject": "The electrical resistance and the adhesion of a join that holds foreign atoms, such as an etch, a precursor or the air leaves, as at the floor of a via in a chip's wiring.", "series": ["Conductors on both sides of about 7.5 F atoms per nm² (what changes is the conductor)", "About 7.5 foreign atoms per nm² between two crystals of TaSi2(0001) (what changes is their element)"], "method": {"structure": "Plane-wave PAW r²SCAN in our DFT code, at 0 K, with a smooth cutoff centred on 570 eV and no spin–orbit coupling. The slab has 100 atoms and 59 Å², with vacuum beyond it and a dipole correction. Its crystals share one plane lattice, at which each bulk was relaxed along the normal. Each lead's outer planes keep that bulk's spacing, and the upper ones move as one block. The rest was relaxed with 12 k-points in the plane and 0.2 eV of Gaussian smearing, without spin.", "search": "The learned potentials PET-MAD-XS and PET-MAD proposed forms, in 1,665 relaxations and short anneals. Those varied each crystal's translation and twin, the foreign atoms' places, those of a compound's unlike atoms, and the number of each lead's atoms at its face (by whole formula units), which come from or go to its bulk. 3 of 4 independent searches ended within 0.01 J/m² of PET-MAD's lowest. r²SCAN relaxed 13 forms, and the lowest that kept both leads' crystals whole is given, whose start PET-MAD had put 0.09 J/m² over its own. The faces, their orientation and the repeat were chosen, and the foreign atoms were kept at the join and from forming a gas's molecules, so their loss wasn't tried.", "resistance": "Landauer transmission at zero bias between two semi-infinite perfect crystals, from plane-wave PAW DFT in our DFT code, in r²SCAN, PBEsol, LAK (the meta-GGA of Lebeda, Aschebrock and Kümmel) and PBEsol+SOC (with spin–orbit coupling), all on one structure. The junction's potential comes from a slab of 262 atoms, with about 15 Å or more of each crystal, k-points that span 38 Å or more, a Gaussian smearing of 0.1 eV and no search for lower electronic states. Each crystal's potential comes from a bulk run of its own. The plane waves fade out smoothly around 570 eV in r²SCAN, 510 eV in PBEsol, 570 eV in LAK and 510 eV in PBEsol+SOC. The conductance per area, G, is averaged over the electrons' energies at 300 K, with the atoms at rest, and is summed over 624 inequivalent k-points in r²SCAN, which the program refined. With G₁ and G₂ the perfect crystals' ballistic conductances, the specific resistance is 1/G − (1/G₁ + 1/G₂)/2, a formula that takes the arriving electrons' directions to be randomised. 1 fΩ m² is 10⁻¹⁵ Ω m².", "adhesion": "The work of separation is the least that was found for a cut at the join, with the foreign atoms free to take any place on either face, so a fast crack may need more. The leads' atoms only relax after each such move, though that can rebuild a face. None comes from or goes to the bulk on parting, so the faces keep any vacancies of the join. The potentials relaxed 991 partings, and r²SCAN their best 6. Those came from two independent searches, whose works differed by 0.25 J/m² (18.9%). They tried other places for the foreign atoms only in cuts that ran among them or within about a plane of the nearest, though then from any depth, and only relaxed the other cuts. Each half keeps the stack's plane lattice, and was shaken and relaxed by r²SCAN, with no other search for reconstructions. The energies are single points with 28 k-points and 0.15 eV of smearing, extrapolated to none, each with a search for lower electronic states, which tries other magnetic orders in r²SCAN only. PBEsol and RPBE use r²SCAN's structures, scaled evenly to their own mean volume of the two leads."}, "checks_and_errors": {"resistance": "This method missed its lab check. On sharp joins of 27 pairs of elemental metals, the main method differed from the resistances measured in cold, mostly sputtered multilayers by a factor of 1.8 on average, with 16 too high, and several off by over threefold. A magnet counted by a quarter of the sum of its two spins' resistances. Without the 4 pairs that mix most in those samples the mean factor was 1.6. Where two pairs' measurements differ by over 75%, it ordered them rightly 83% of the time. Through a layer of h-BN it was many orders of magnitude under the one measurement, whose transferred sheet may not have been in clean contact. We found no usable measurement for a conducting liner, a residue or a compound's join. As a second code, SIESTA with TBtrans repeated 88 of our smaller junctions in PBEsol, on the same structures and by the same formula. Of those, 53 had a liner or residue, and 81 were drawn at random. It gave no result on 2 more. It hadn't finished 2 more. Our DFT code's whole resistance differed from SIESTA's by a median 1.9%, and by at most 17%.", "adhesion": "Works of adhesion missed our lab check, on 12 similar pairs, nearly all with Cu. Clean cells at 0 K differed from the measurements, most of which were made hot, by 99% of their size on average (10 too high).", "our_tests_of_these_stacks": "In 12 stacks, longer leads with refined k-points moved the resistance by under 4%, but by 9% through graphene. In eight, denser k-points moved the work by under 1%. The structure is far less sure. Nearly tied forms have differed twofold in resistance. In ten such joins a repeat of 1.6 to 2 times the area, with nearly the same amount, changed the resistance by a median 11% and by up to 33%. It changed the work by a median 11% and by up to 43%, except that the weakest join's doubled. Those changes include any misses of the searches. In 12 drawn at random, a search of twice the effort from another seed ended over 0.01 J/m² lower twice and higher twice, by up to 0.09 J/m² (about 4% of a typical work). ", "limits": "A join with foreign atoms is in the lowest form that was found with the conductors' faces free to rearrange, and not as a process would leave it. Leads of one conductor are aligned or twinned, so their clean join has no ordinary grain boundary and little or no resistance, whereas two conductors' has its own. The repeat is too small for wide islands. Semilocal functionals can make an oxide or a halide conduct too well."}, "layers_in_r²SCAN": {"lower TaSi2": {"crystal": "C40", "surface_cells": 3, "principal_strains_in_the_plane_percent": [0.0, 0.0], "strain_along_the_normal_percent": 0.0}, "F": {"atoms": {"F": 4}, "atoms_per_nm2": 6.7, "range_of_their_heights_A": 1.87}, "upper TaSi2": {"crystal": "C40", "surface_cells": 3, "principal_strains_in_the_plane_percent": [0.0, 0.0], "strain_along_the_normal_percent": 0.0, "least_angle_between_its_closest_rows_and_those_of_the_crystal_below_deg": 0}, "the_conductor's_atoms_at_the_join_beyond_two_perfect_faces": 6}, "resistance": {"by_method": {"r²SCAN": {"specific_resistance_fOhm_m2": 5.6, "conductance_per_fOhm_m2": 0.1175, "perfect_crystal's_ballistic_conductance_per_fOhm_m2": 0.343, "percent_of_channels_reflected": 65.8, "program's_estimate_of_the_k_sum's_error_in_the_conductance_percent": 1.0}, "PBEsol": {"specific_resistance_fOhm_m2": 5.23, "conductance_per_fOhm_m2": 0.1237, "perfect_crystal's_ballistic_conductance_per_fOhm_m2": 0.35, "percent_of_channels_reflected": 64.7, "program's_estimate_of_the_k_sum's_error_in_the_conductance_percent": 1.0}, "LAK": {"specific_resistance_fOhm_m2": 5.61, "conductance_per_fOhm_m2": 0.1169, "perfect_crystal's_ballistic_conductance_per_fOhm_m2": 0.339, "percent_of_channels_reflected": 65.6, "program's_estimate_of_the_k_sum's_error_in_the_conductance_percent": 0.9}, "PBEsol+SOC": {"specific_resistance_fOhm_m2": 5.36, "conductance_per_fOhm_m2": 0.1205, "perfect_crystal's_ballistic_conductance_per_fOhm_m2": 0.34, "percent_of_channels_reflected": 64.6, "program's_estimate_of_the_k_sum's_error_in_the_conductance_percent": 0.9}}, "range_across_methods_as_percent_of_their_mean": 6.9, "what_it_adds_to_a_via_of_10_by_10_nm_in_r²SCAN_ohm": 56.0}, "adhesion": {"the weakest cut": {"work_of_separation_J_m2": {"r²SCAN": 1.32, "PBEsol": 1.68, "RPBE": 0.73}, "F_atoms_on_each_half": {"lower": 2, "upper": 2}, "outer_layers_of_each_relaxed_half_ending_at_its_face": {"lower": "6 Si + 3 Ta / 2 Si + 1 F + 1 Ta / 1 F", "upper": "6 Si + 3 Ta / 2 Si + 1 F + 1 Ta / 1 F"}, "work_functions_of_the_parted_faces_in_r²SCAN_eV": {"lower half": 5.3, "upper half": 5.3}}}, "other_low_forms": [{"r²SCAN_energy_over_the_given_form_J_m2": 0.008, "r²SCAN_specific_resistance_fOhm_m2": 4.85}, {"r²SCAN_energy_over_the_given_form_J_m2": 0.011, "the_conductor's_atoms_at_the_join_beyond_two_perfect_faces": -3, "r²SCAN_specific_resistance_fOhm_m2": 3.32}], "with_copper_for_comparison": {"Cu(111) | about 7.5 F atoms per nm² | Cu(111)": {"specific_resistance_fOhm_m2": {"r²SCAN": 1.11, "PBEsol": 1.05, "LAK": 1.14}, "work_of_separation_J_m2": {"r²SCAN": 1.47, "PBEsol": 1.47, "RPBE": 0.62}, "notes": ["On parting, 1 Cu of the leads moved by over 1 Å (up to 2.7), and the work includes whatever that rebuilding gains."]}}, "bonds_and_charges_in_r²SCAN": {"F": {"its_atoms": {"F": {"atoms": 4, "mean_bader_charge_e": -0.89}}, "their_neighbours": {"F-F": {"shortest_A": 2.31}, "F-Si": {"shortest_A": 1.7, "within_2.02_A": {"for_each_atom": 0.8, "mean_A": 1.71}}, "F-Ta": {"shortest_A": 2.22, "within_2.42_A": {"for_each_atom": 1.2, "mean_A": 2.28}}}, "the_leads'_atoms_within_its_range_of_heights": {"Si": {"atoms": 4, "mean_bader_charge_e": -0.36}, "Ta": {"atoms": 2, "mean_bader_charge_e": 1.03}}, "the_leads'_atoms_that_it_touches_beyond_that_range": {"Si": {"atoms": 3, "mean_bader_charge_e": 0.29}, "Ta": {"atoms": 3, "mean_bader_charge_e": 1.09}}}, "the leads' deeper relaxed planes": {"lower TaSi2": {"Si": {"atoms": 12, "mean_bader_charge_e": -0.48}, "Ta": {"atoms": 6, "mean_bader_charge_e": 0.95}}, "upper TaSi2": {"Ta": {"atoms": 6, "mean_bader_charge_e": 0.95}, "Si": {"atoms": 12, "mean_bader_charge_e": -0.48}}}, "net_bader_charge_e_per_nm2": {"F": -6.0}}, "notes": ["From the bottom up, the repeat's layers of atoms around the F are 6 Si + 3 Ta / 6 Si + 3 Ta / 1 F / 4 Si + 2 F + 2 Ta / 1 F / 6 Si + 3 Ta / 6 Si + 3 Ta, with 2.2, 1.4, 0.9, 0.9, 1.2 and 2.2 Å between their mean heights. The plane there that the fewest bonds between the leads' atoms cross has 65% as many as in the lower crystal, counting a bond as fading from 2.68 to 2.99 Å.", "On parting, 4 Si of the leads moved by over 1 Å (up to 1.5), and the work includes whatever that rebuilding gains."], "structure": {"about": "The relaxed slab. Its first 18 atoms and its next 18 are perfect crystal, which the lower and the upper lead continue.", "cell_A": [[8.2734, 0.0, 0.0], [-4.1367, 7.1649, 0.0], [0.0, 0.0, 36.0]], "atoms_A": [["Si", 1.413, 0.059, 8.686], ["Si", 1.413, 4.836, 8.686], ["Si", 5.55, 2.447, 8.686], ["Si", 2.724, 7.106, 8.686], ["Si", -1.413, 4.718, 8.686], ["Si", 2.724, 2.329, 8.686], ["Ta", 4.137, 4.777, 8.686], ["Ta", 0.0, 2.388, 8.686], ["Ta", 4.137, 0.0, 8.686], ["Si", 0.758, 1.194, 6.5], ["Si", 0.758, 5.971, 6.5], ["Si", 4.894, 3.582, 6.5], ["Si", 3.379, 5.971, 6.5], ["Si", -0.758, 3.582, 6.5], ["Si", 3.379, 1.194, 6.5], ["Ta", 6.205, 1.194, 6.5], ["Ta", -2.068, 5.971, 6.5], ["Ta", 2.068, 3.582, 6.5], ["Ta", 4.099, 4.913, 26.264], ["Ta", -0.037, 2.525, 26.264], ["Ta", 4.099, 0.136, 26.264], ["Si", 6.823, 0.195, 26.264], ["Si", -1.45, 4.972, 26.264], ["Si", 2.686, 2.584, 26.264], ["Si", 5.512, 2.465, 26.264], ["Si", 1.376, 0.077, 26.264], ["Si", 1.376, 4.854, 26.264], ["Ta", 2.031, 6.107, 28.45], ["Ta", -2.106, 3.719, 28.45], ["Ta", 2.031, 1.33, 28.45], ["Si", 3.342, 3.719, 28.45], ["Si", 7.478, 1.33, 28.45], ["Si", -0.795, 6.107, 28.45], ["Si", -3.416, 6.107, 28.45], ["Si", 0.72, 3.719, 28.45], ["Si", 4.857, 1.33, 28.45], ["Si", 1.392, 0.047, 15.299], ["Si", 1.379, 4.757, 15.147], ["Si", 5.566, 2.522, 15.354], ["Si", 2.644, 6.964, 15.376], ["Si", -1.411, 4.616, 15.193], ["Si", 2.708, 2.401, 15.258], ["Ta", 4.121, 4.759, 15.183], ["Ta", 0.017, 2.4, 15.216], ["Ta", 4.108, 0.046, 15.265], ["Si", 0.758, 1.188, 13.07], ["Si", 0.748, 5.96, 13.069], ["Si", 4.903, 3.587, 13.058], ["Si", 3.379, 5.959, 13.065], ["Si", -0.736, 3.56, 13.009], ["Si", 3.385, 1.195, 13.087], ["Ta", 6.193, 1.183, 13.162], ["Ta", -2.068, 5.966, 13.085], ["Ta", 2.09, 3.575, 12.999], ["Si", -2.72, 4.718, 10.878], ["Si", 1.41, 2.322, 10.857], ["Si", 1.416, 7.124, 10.89], ["Si", 6.851, 2.418, 10.884], ["Si", 2.728, 0.048, 10.881], ["Si", 2.721, 4.856, 10.859], ["Ta", -0.002, 0.0, 10.88], ["Ta", 0.002, 4.778, 10.861], ["Ta", 4.138, 2.385, 10.878], ["Ta", 4.137, 4.868, 19.689], ["Ta", -0.042, 2.471, 19.764], ["Ta", 4.079, 0.164, 19.741], ["Si", 6.805, 0.132, 19.666], ["Si", -1.074, 4.919, 19.728], ["Si", 2.65, 2.669, 19.657], ["Si", 5.528, 2.417, 19.704], ["Si", 1.329, 0.108, 19.726], ["Si", 1.326, 4.843, 19.559], ["Ta", 2.036, 6.086, 21.867], ["Ta", -2.101, 3.731, 21.867], ["Ta", 2.029, 1.351, 21.87], ["Si", 3.358, 3.738, 21.877], ["Si", 7.463, 1.318, 21.904], ["Si", -0.812, 6.126, 21.929], ["Si", -3.394, 6.086, 21.864], ["Si", 0.723, 3.74, 21.907], ["Si", 4.858, 1.328, 21.887], ["Ta", 4.097, 2.523, 24.072], ["Ta", -0.035, 0.129, 24.069], ["Ta", -0.037, 4.921, 24.098], ["Si", 2.689, 4.861, 24.071], ["Si", 6.818, 2.478, 24.073], ["Si", 2.68, 0.098, 24.084], ["Si", -2.757, 4.962, 24.08], ["Si", 1.374, 2.581, 24.076], ["Si", 5.516, 0.18, 24.072], ["F", 3.964, 4.686, 17.444], ["F", -2.255, 4.884, 18.483], ["F", 1.518, 4.98, 17.879], ["F", -0.86, 5.4, 16.615], ["Si", 5.564, 0.285, 17.504], ["Si", 2.598, 0.37, 17.568], ["Ta", -0.018, 0.17, 17.498], ["Si", -1.379, 2.387, 17.501], ["Si", 1.333, 2.441, 17.476], ["Ta", 4.091, 2.468, 17.49]]}, "run_times": ["r²SCAN relaxation of a bulk crystal, in our DFT code (9 atoms): 17 s on 16 vCPUs (AMD EPYC).", "r²SCAN relaxation of the bulk crystals on their common plane lattice, in our DFT code (9 atoms): 40 s on 16 vCPUs (Intel Xeon).", "search for the stack's forms with the learned potentials PET-MAD-XS and PET-MAD, 4 runs (91 to 100 atoms): 1,466 to 3,905 s each on 16 vCPUs (AMD EPYC, Intel Xeon).", "r²SCAN relaxation of the stack, in our DFT code, 13 runs (91 to 100 atoms): 412 to 1,792 s each on 16 vCPUs (Intel Xeon).", "r²SCAN single point of a strained bulk crystal, in our DFT code (9 atoms): 63 s on 16 vCPUs (Intel Xeon).", "r²SCAN single point, in our DFT code, in which at least one calculation stopped for want of memory, 2 runs: 621 to 1,038 s each on 16 vCPUs (Intel Xeon).", "r²SCAN single point, in our DFT code, 2 runs (100 atoms): 119 to 121 s each on one H100.", "r²SCAN single point, in our DFT code, 3 runs (50 to 91 atoms): 1,175 to 7,971 s each on 16 vCPUs (AMD EPYC, Intel Xeon).", "search for the weakest cut with the learned potentials PET-MAD-XS and PET-MAD, 2 runs (100 atoms): 244 to 302 s each on 16 vCPUs (AMD EPYC, Intel Xeon).", "r²SCAN relaxation of one of the parted halves, in our DFT code, 12 runs (47 to 53 atoms): 74 to 397 s each on 16 vCPUs (AMD EPYC, Intel Xeon, Intel Xeon 6975P-C).", "PBEsol relaxation of a bulk crystal, in our DFT code (9 atoms): 49 s on 16 vCPUs (Intel Xeon).", "PBEsol single point, in our DFT code, 2 runs (50 atoms): 764 to 2,102 s each on 16 vCPUs (Intel Xeon).", "RPBE relaxation of a bulk crystal, in our DFT code (9 atoms): 12 s on 16 vCPUs (AMD EPYC).", "RPBE single point, in our DFT code, 2 runs (50 atoms): 286 to 362 s each on 16 vCPUs (AMD EPYC).", "PBEsol single point, in our DFT code, in which at least one calculation stopped for want of memory: 347 s on 16 vCPUs (Intel Xeon).", "PBEsol single point, in our DFT code (100 atoms): 31 s on one H100.", "RPBE single point, in our DFT code, in which at least one calculation stopped for want of memory: 202 s on 16 vCPUs (AMD EPYC).", "RPBE single point, in our DFT code (100 atoms): 39 s on one H100.", "r²SCAN transmission in our DFT code, 4 runs (253 to 262 atoms): 142 to 463 s each on one H100.", "PBEsol transmission in our DFT code, 2 runs (262 atoms): 128 to 435 s each on one H100.", "LAK transmission in our DFT code, 2 runs (262 atoms): 148 to 442 s each on one H100.", "transmission in our DFT code, with no result as it ran out of memory: 319 s on one H100.", "PBEsol+SOC transmission in our DFT code, in which at least one calculation stopped for want of memory: 3 s on 32 vCPUs (AMD EPYC).", "PBEsol+SOC transmission in our DFT code, 2 runs (262 atoms): 977 to 2,300 s each on one H100."]}